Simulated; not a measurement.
{"material": "I4₁/amd YSi₂(001) on Fm-3m LaS(100)", "family": "joints between two conductors", "design": {"substrate": "LaS", "film": "YSi2", "fit": 1}, "method": "One abrupt interface between two stoichiometric slabs in vacuum, at 0 K, with the film strained to the substrate. Indices are on the axes of each space group's standard setting. Each crystal was relaxed beforehand in r²SCAN+rVV10 in VASP. The learned potential PET-MAD ranked its faces and endings, and with D3 chose the arrangement, and but for magnetic metals and some other magnets set the film's thinning and inner displacements and each slab's far face, which DFT holds as they are. r²SCAN+rVV10 in our DFT code (PAW, 480 eV, dipole correction) relaxed up to 6 Å on each side of the interface, and the same atoms of each slab alone, for up to three pairs of endings. The values are those of the pair with the highest work of separation less the cost of its two cuts, which is the potential's less what the bare slabs gain in DFT.", "check_against_measurements": {"summary": "The works were compared with published values for 30 pairs. The 6 pairs of solid elements, whose values rest on estimated surface energies, were 0.27 J/m² off (root mean square), but the 24 of a metal on a carbide, nitride or boride, mostly measured as liquid drops and then raised by 28% (the median by which the solid metals' calculated surface energies exceed their liquids' measured surface tensions), were 1.3 J/m² too high on average, and their differences hardly beat predicting none (1.15 against 1.26 J/m²). The work functions of 41 faces, nearly all of elements, were 0.31 eV off, and 0.11 eV too low on average. Works between other compounds, and the distance, are unchecked. About a fifth of the library was added after this comparison: most of its magnets, ordered alloys and semimetals, every crystal of over 24 atoms, and those with Pr, Nd or a noble gas.", "properties": {"work of separation": {"bar": "missed, with an error in a change of 1.18 J/m², against a bar of 0.45 and 1.44 for predicting no change", "least_change_taken_as_resolved": "1.45 J/m²"}, "contact potential": {"bar": "missed, with an error in a change of 0.41 eV, against a bar of 0.30 and 0.82 for predicting no change", "least_change_taken_as_resolved": "0.45 eV"}}}, "warnings": ["Nothing tests how far the two crystals would react in time, or whether this interface could be grown. Other faces, endings or oxygen contents can give very different values."], "substrate": {"formula": "LaS", "space_group": "Fm-3m", "lattice_lengths_A": [5.866, 5.866, 5.866], "face": "(100)", "cells_in_the_ending": 1, "outer_planes_before_relaxing": "LaS, LaS at 2.9 Å", "on_the_relaxed_bare_face": "each element's outermost atom lies at a depth of 0.0 Å for S and 0.3 Å for La", "bare_work_function_eV": 2.02}, "film": {"formula": "YSi2", "space_group": "I4_1/amd", "lattice_lengths_A": [3.953, 3.953, 14.593], "face": "(001)", "cells_in_the_ending": 1, "outer_planes_before_relaxing": "Si, Y at 1.2 Å, Si at 2.4 Å", "on_the_relaxed_bare_face": "each element's outermost atom lies at a depth of 0.0 Å for Si and 1.1 Å for Y", "note": "The lattice lengths are the unstrained crystal's, and the bare levels the strained film's.", "bare_work_function_eV": 4.5}, "fit": "10 cells of YSi₂(001) on 9 of LaS(100), with [130] along [011], in 154.8 Å² and 192 atoms; the film is strained by −0.4% and −0.4% in the plane and +0.8% along its normal", "values": {"work_of_separation_J_per_m2": 1.36, "shortest_distance_across_A": 2.87, "contact_potential_eV": 2.48}, "standard_errors": {}, "definitions": {"work_of_separation_J_per_m2": "The energy to part the interface into two relaxed slabs, with the film still strained.", "shortest_distance_across_A": "The shortest distance between an atom of the substrate and one of the film.", "contact_potential_eV": "The film's work function less the substrate's, on the bare faces that join."}, "search": ["the learned potential PET-MAD, with D3's dispersion, relaxed 32 placings, and has a work of separation of 1.32 J/m² for this one", "LaS ends, before relaxing and in one cell of its face, in LaS, LaS at 2.9 Å", "YSi₂ ends, before relaxing and in one cell of its face, in Si, Y at 1.2 Å, Si at 2.4 Å"], "other_endings": [], "bonding": "shortest distance across 2.87 Å (Si–S, the film's atom first); contacts within 1.17 times their covalent radii and 0.7 Å of both atoms' shortest: Si–La 11.0 per nm² at 2.87–3.63 Å, Y–La 1.3 per nm² at 3.74–3.75 Å", "structure": {"cell_A": [[12.443, 0.0, 0.0], [0.0, 12.443, 0.0], [0.0, 0.0, 38.4]], "symbols": "La S La S La S La S La S La S La S La S La S La S La S La S La S La S La S La S La S La S La S La S La S La S La S La S La S La S La S La S La S La S La S La S La S La S La S La S Si Y Si Si Y Si Si Y Si Si Y Si Si Y Si Si Y Si Si Y Si Si Y Si Si Y Si Si Y Si Si Y Si Si Y Si Si Y Si Si Y Si Si Y Si Si Y Si Si Y Si Si Y Si Si Y Si Si Y Si Si Y Si Si Y Si Si Y Si Si Y Si Si Y Si Si Y Si Si Y Si Si Y Si Si Y Si Si Y Si Si Y Si Si Y Si Si Y Si Si Y Si Si Y Si Si Y Si Si Y Si Si Y Si Si Y Si Si Y Si", "substrate_atoms": 72, "positions_from_the_learned_potential_A": [[2.07, 2.08, 7.08], [12.44, 0.01, 6.84], [12.44, 0.0, 9.88], [2.07, 2.08, 9.89], [2.08, 2.07, 12.78], [12.44, 12.44, 12.92], [12.35, 12.39, 16.07], [2.08, 2.07, 15.64], [2.07, 6.23, 7.08], [12.44, 4.15, 6.84], [12.44, 4.15, 9.88], [2.07, 6.23, 9.89], [2.08, 6.23, 12.77], [0.0, 4.15, 12.87], [0.01, 4.14, 15.86], [2.08, 6.21, 15.64], [2.07, 10.38, 7.08], [12.44, 8.3, 6.84], [12.44, 8.3, 9.88], [2.07, 10.37, 9.89], [2.08, 10.37, 12.77], [0.0, 8.3, 12.92], [0.1, 8.33, 16.06], [2.1, 10.39, 15.6], [6.22, 2.08, 7.08], [4.15, 0.01, 6.84], [4.15, 0.0, 9.88], [6.22, 2.08, 9.89], [6.23, 2.07, 12.77], [4.15, 12.44, 12.94], [4.1, 12.43, 16.26], [6.25, 2.05, 15.6], [6.22, 6.23, 7.08], [4.15, 4.15, 6.84], [4.15, 4.15, 9.88], [6.22, 6.23, 9.89], [6.22, 6.23, 12.77], [4.15, 4.14, 12.92], [4.2, 4.05, 16.06], [6.2, 6.24, 15.6], [6.22, 10.38, 7.08], [4.15, 8.3, 6.84], [4.15, 8.3, 9.88], [6.22, 10.37, 9.89], [6.23, 10.37, 12.79], [4.15, 8.3, 12.94], [4.16, 8.25, 16.24], [6.22, 10.37, 15.62], [10.37, 2.08, 7.08], [8.29, 0.01, 6.84], [8.3, 0.0, 9.88], [10.37, 2.08, 9.89], [10.36, 2.07, 12.78], [8.3, 12.44, 12.94], [8.29, 0.04, 16.28], [10.37, 2.07, 15.64], [10.37, 6.23, 7.08], [8.29, 4.15, 6.84], [8.3, 4.15, 9.88], [10.37, 6.23, 9.89], [10.36, 6.23, 12.78], [8.29, 4.15, 12.92], [8.26, 4.24, 16.09], [10.37, 6.22, 15.64], [10.37, 10.38, 7.08], [8.29, 8.3, 6.84], [8.3, 8.3, 9.88], [10.37, 10.37, 9.89], [10.37, 10.37, 12.78], [8.29, 8.3, 12.94], [8.34, 8.3, 16.28], [10.35, 10.33, 15.6], [10.62, 3.48, 31.56], [0.67, 2.24, 30.46], [10.62, 3.48, 29.27], [11.24, 1.61, 28.01], [0.04, 4.1, 26.82], [11.23, 1.61, 25.7], [0.66, 2.24, 24.43], [10.62, 3.48, 23.29], [0.7, 2.2, 22.1], [0.05, 4.1, 20.95], [11.3, 1.59, 19.7], [10.09, 11.49, 18.51], [11.86, 12.19, 31.56], [1.91, 10.95, 30.46], [11.87, 12.19, 29.27], [0.04, 10.32, 28.01], [1.28, 0.37, 26.82], [0.04, 10.32, 25.7], [1.9, 10.95, 24.43], [11.87, 12.19, 23.29], [1.92, 10.92, 22.1], [1.33, 0.35, 20.85], [0.03, 10.33, 19.79], [11.06, 7.87, 18.57], [0.66, 8.46, 31.56], [3.15, 7.21, 30.46], [0.67, 8.46, 29.27], [1.28, 6.59, 28.01], [2.52, 9.08, 26.82], [1.28, 6.59, 25.7], [3.14, 7.21, 24.43], [0.65, 8.46, 23.29], [3.13, 7.21, 22.11], [2.5, 9.05, 20.84], [1.21, 6.62, 19.67], [0.03, 4.1, 18.71], [6.88, 2.23, 31.56], [9.38, 0.99, 30.46], [6.89, 2.24, 29.27], [7.5, 0.37, 28.01], [8.75, 2.86, 26.82], [7.5, 0.37, 25.7], [9.37, 0.99, 24.43], [6.87, 2.24, 23.29], [9.39, 0.99, 22.11], [8.75, 2.84, 20.86], [7.48, 0.33, 19.83], [6.26, 10.32, 18.38], [8.13, 10.94, 31.56], [10.62, 9.7, 30.46], [8.13, 10.95, 29.27], [8.75, 9.08, 28.01], [9.99, 11.57, 26.82], [8.75, 9.08, 25.7], [10.61, 9.7, 24.43], [8.12, 10.95, 23.3], [10.6, 9.73, 22.1], [10.01, 11.6, 20.84], [8.71, 9.12, 19.82], [7.43, 6.5, 18.54], [9.37, 7.21, 31.56], [11.86, 5.97, 30.46], [9.38, 7.21, 29.27], [9.99, 5.34, 28.01], [11.23, 7.83, 26.82], [9.99, 5.35, 25.7], [11.86, 5.97, 24.43], [9.36, 7.22, 23.3], [11.83, 6.0, 22.1], [11.19, 7.85, 20.86], [9.98, 5.29, 19.69], [8.72, 2.69, 18.57], [3.15, 0.99, 31.56], [5.64, 12.19, 30.46], [3.16, 0.99, 29.27], [3.77, 11.57, 28.01], [5.01, 1.61, 26.82], [3.77, 11.57, 25.7], [5.63, 12.19, 24.43], [3.15, 0.99, 23.3], [5.63, 12.18, 22.1], [4.98, 1.61, 20.86], [3.81, 11.52, 19.81], [2.41, 9.17, 18.51], [4.4, 9.7, 31.56], [6.89, 8.46, 30.46], [4.4, 9.7, 29.27], [5.02, 7.83, 28.01], [6.26, 10.32, 26.82], [5.01, 7.83, 25.7], [6.88, 8.46, 24.43], [4.4, 9.7, 23.3], [6.88, 8.46, 22.1], [6.26, 10.32, 20.83], [5.03, 7.87, 19.82], [3.8, 5.51, 18.58], [5.64, 5.97, 31.56], [8.13, 4.72, 30.46], [5.64, 5.97, 29.27], [6.26, 4.1, 28.01], [7.5, 6.59, 26.82], [6.26, 4.1, 25.7], [8.12, 4.73, 24.43], [5.64, 5.97, 23.29], [8.14, 4.71, 22.1], [7.53, 6.59, 20.86], [6.25, 4.11, 19.8], [5.11, 1.7, 18.53], [1.91, 4.72, 31.56], [4.4, 3.48, 30.46], [1.91, 4.72, 29.27], [2.53, 2.86, 28.01], [3.77, 5.34, 26.82], [2.52, 2.86, 25.7], [4.39, 3.48, 24.43], [1.9, 4.72, 23.3], [4.38, 3.48, 22.1], [3.75, 5.36, 20.86], [2.55, 2.91, 19.65], [1.46, 0.32, 18.56]], "relaxed_positions_A": [[2.07, 2.08, 7.08], [12.44, 0.01, 6.84], [12.44, 0.0, 9.88], [2.07, 2.08, 9.89], [2.08, 2.06, 12.74], [12.44, 12.44, 12.94], [12.36, 12.41, 16.07], [2.08, 2.07, 15.63], [2.07, 6.23, 7.08], [12.44, 4.15, 6.84], [12.44, 4.15, 9.88], [2.07, 6.23, 9.89], [2.09, 6.23, 12.74], [0.0, 4.15, 12.87], [0.0, 4.15, 15.82], [2.08, 6.21, 15.62], [2.07, 10.38, 7.08], [12.44, 8.3, 6.84], [12.44, 8.3, 9.88], [2.07, 10.37, 9.89], [2.08, 10.37, 12.74], [0.01, 8.3, 12.94], [0.09, 8.33, 16.06], [2.1, 10.41, 15.58], [6.22, 2.08, 7.08], [4.15, 0.01, 6.84], [4.15, 0.0, 9.88], [6.22, 2.08, 9.89], [6.23, 2.07, 12.74], [4.15, 12.44, 12.96], [4.13, 12.45, 16.23], [6.28, 2.06, 15.58], [6.22, 6.23, 7.08], [4.15, 4.15, 6.84], [4.15, 4.15, 9.88], [6.22, 6.23, 9.89], [6.22, 6.23, 12.74], [4.15, 4.14, 12.93], [4.19, 4.06, 16.05], [6.18, 6.24, 15.58], [6.22, 10.38, 7.08], [4.15, 8.3, 6.84], [4.15, 8.3, 9.88], [6.22, 10.37, 9.89], [6.22, 10.37, 12.74], [4.15, 8.3, 12.96], [4.15, 8.27, 16.21], [6.23, 10.37, 15.58], [10.37, 2.08, 7.08], [8.29, 0.01, 6.84], [8.3, 0.0, 9.88], [10.37, 2.08, 9.89], [10.36, 2.07, 12.74], [8.3, 12.44, 12.96], [8.31, 0.03, 16.23], [10.37, 2.08, 15.62], [10.37, 6.23, 7.08], [8.29, 4.15, 6.84], [8.3, 4.15, 9.88], [10.37, 6.23, 9.89], [10.36, 6.23, 12.74], [8.3, 4.15, 12.94], [8.26, 4.23, 16.08], [10.37, 6.22, 15.62], [10.37, 10.38, 7.08], [8.29, 8.3, 6.84], [8.3, 8.3, 9.88], [10.37, 10.37, 9.89], [10.36, 10.37, 12.74], [8.29, 8.3, 12.96], [8.31, 8.29, 16.23], [10.35, 10.32, 15.58], [10.62, 3.48, 31.6], [0.67, 2.23, 30.5], [10.62, 3.48, 29.31], [11.24, 1.61, 28.05], [0.04, 4.1, 26.85], [11.24, 1.61, 25.73], [0.66, 2.24, 24.46], [10.63, 3.48, 23.3], [0.69, 2.21, 22.09], [0.04, 4.1, 20.94], [11.3, 1.6, 19.74], [10.11, 11.5, 18.51], [11.87, 12.19, 31.6], [1.91, 10.94, 30.5], [11.87, 12.19, 29.31], [0.04, 10.32, 28.05], [1.28, 0.36, 26.85], [0.04, 10.32, 25.73], [1.9, 10.95, 24.46], [11.87, 12.19, 23.3], [1.91, 10.91, 22.11], [1.32, 0.35, 20.85], [0.03, 10.33, 19.85], [11.04, 7.89, 18.57], [0.67, 8.45, 31.6], [3.16, 7.21, 30.5], [0.67, 8.45, 29.31], [1.29, 6.59, 28.05], [2.53, 9.08, 26.85], [1.28, 6.59, 25.73], [3.15, 7.21, 24.46], [0.65, 8.45, 23.3], [3.11, 7.21, 22.11], [2.5, 9.05, 20.82], [1.21, 6.61, 19.72], [0.03, 4.09, 18.69], [6.89, 2.23, 31.6], [9.38, 0.99, 30.5], [6.89, 2.23, 29.31], [7.51, 0.36, 28.05], [8.75, 2.85, 26.85], [7.51, 0.37, 25.73], [9.37, 0.99, 24.46], [6.88, 2.24, 23.29], [9.4, 0.99, 22.11], [8.76, 2.84, 20.85], [7.47, 0.34, 19.88], [6.25, 10.32, 18.45], [8.13, 10.94, 31.6], [10.62, 9.7, 30.5], [8.14, 10.94, 29.31], [8.75, 9.07, 28.05], [9.99, 11.56, 26.85], [8.75, 9.08, 25.73], [10.61, 9.7, 24.46], [8.12, 10.95, 23.29], [10.6, 9.73, 22.11], [10.0, 11.6, 20.83], [8.72, 9.13, 19.85], [7.41, 6.48, 18.52], [9.38, 7.21, 31.6], [11.87, 5.97, 30.5], [9.38, 7.21, 29.31], [10.0, 5.34, 28.05], [11.24, 7.83, 26.85], [9.99, 5.34, 25.73], [11.86, 5.97, 24.46], [9.38, 7.21, 23.29], [11.83, 5.99, 22.09], [11.2, 7.85, 20.85], [9.99, 5.3, 19.74], [8.66, 2.68, 18.57], [3.16, 0.99, 31.6], [5.65, 12.19, 30.5], [3.16, 0.99, 29.31], [3.77, 11.56, 28.05], [5.02, 1.61, 26.85], [3.77, 11.56, 25.73], [5.64, 12.19, 24.46], [3.14, 0.99, 23.29], [5.62, 12.19, 22.11], [4.97, 1.61, 20.84], [3.8, 11.51, 19.85], [2.39, 9.16, 18.51], [4.4, 9.7, 31.6], [6.89, 8.45, 30.5], [4.4, 9.7, 29.31], [5.02, 7.83, 28.05], [6.26, 10.32, 26.85], [5.02, 7.83, 25.73], [6.88, 8.46, 24.46], [4.4, 9.69, 23.29], [6.89, 8.46, 22.11], [6.26, 10.32, 20.85], [5.04, 7.86, 19.87], [3.85, 5.53, 18.58], [5.64, 5.96, 31.6], [8.13, 4.72, 30.5], [5.65, 5.97, 29.31], [6.26, 4.1, 28.05], [7.51, 6.59, 26.85], [6.26, 4.1, 25.73], [8.13, 4.72, 24.46], [5.64, 5.96, 23.29], [8.15, 4.71, 22.1], [7.55, 6.59, 20.84], [6.25, 4.11, 19.88], [5.13, 1.74, 18.52], [1.91, 4.72, 31.6], [4.4, 3.48, 30.5], [1.91, 4.72, 29.31], [2.53, 2.85, 28.05], [3.77, 5.34, 26.85], [2.53, 2.85, 25.73], [4.39, 3.48, 24.46], [1.89, 4.72, 23.3], [4.36, 3.49, 22.1], [3.74, 5.36, 20.85], [2.53, 2.89, 19.72], [1.47, 0.3, 18.56]], "largest_force_eV_per_A": 0.019}, "run_times": ["structure search with the learned potential PET-MAD and D3 (192 atoms): 261 s on 16 vCPUs (AMD EPYC).", "r²SCAN+rVV10 relaxation of a slab in our DFT code, 3 runs (72 to 192 atoms): 93 to 855 s each on 16 vCPUs (AMD EPYC, Intel Xeon).", "r²SCAN+rVV10 single point of a slab in our DFT code (192 atoms): 236 s on 60 vCPUs (Intel Xeon).", "r²SCAN+rVV10 single point of a slab in our DFT code, 2 runs (72 to 120 atoms): 148 to 186 s each on 16 vCPUs (AMD EPYC)."]}